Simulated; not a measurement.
{"formula": "Rh3Pt2Cu", "space_group": "C2/m", "property": "magnetic ground state among collinear orders", "method": {"name": "r²SCAN", "program": "dft", "known_error": "On metals with no moment on V to Ni or in an f shell in our tests, it told rightly whether a magnet has a net moment or is an antiferromagnet in 4 of 7, gave moments to 7 of 18 that have no magnetic order, and made weak magnets' moments several times too large. Its competing phases and elements may have used any of our builds. Put on one zero, their energies agreed within 0.13 meV per atom in nine of ten, but about one magnetic run in fifty ended in another state."}, "notes": ["The moments are spins alone, and a site's is that within a sphere whose radius is about 0.4 of its atom's shortest bond.", "A label such as Rh1 counts that element's sites, in the structure's order.", "The values with spin–orbit coupling rest on a further run, with no atom moved and the spins started along c. All the others leave it out.", "The magnetic orders were compared without spin–orbit coupling, which is strong on Rh, and can change which is lowest.", "r²SCAN can give a metal moments that are too large, or that the real one lacks, and can choose the wrong order."], "caution": "Some of these results are doubtful; see the notes after them.", "structure": {"cell": {"a": 11.485, "b": 3.817, "c": 8.588, "beta": 116.48}, "sites": [["Rh", "4i", 0.0439, 0, 0.3795], ["Rh", "4i", 0.2909, 0, 0.6206], ["Rh", "4i", 0.3763, 0, 0.3797], ["Pt", "4i", 0.2109, 0, 0.8718], ["Pt", "4i", 0.4623, 0, 0.1268], ["Cu", "4i", 0.1242, 0, 0.1257]], "relaxed_in": "r²SCAN", "starting_structure": "a calculated one from the Alexandria database"}, "values": {"magnetic_order": "ferromagnetic", "kind_of_order_is_decided_in_this_method": true, "net_moment_μB_per_formula_unit": 2.36, "magnetisation_T": 0.33, "site_moments_μB": {"Rh1": 0.63, "Rh2": 0.71, "Rh3": 0.54, "Pt1": 0.2, "Pt2": 0.22, "Cu": 0.11}, "spin_polarisation_at_fermi_level_percent": -6, "with_spin_orbit": {"sizes_of_spin_moments_μB": {"Rh": {"from": 0.46, "to": 0.61}, "Pt": 0.16}, "net_spin_moment_μB_per_formula_unit": 1.94}, "without_it_on_the_same_k_points": {"sizes_of_spin_moments_μB": {"Rh": {"from": 0.51, "to": 0.67}, "Pt": 0.19}, "net_spin_moment_μB_per_formula_unit": 2.18}, "list_of_orders": [{"order": "parallel spins", "energy_meV_per_magnetic_atom": 0}, {"order": "spins opposed in none of the Rh1–Rh3 pairs at 3.82 Å, none of the Rh2–Rh2 pairs at 6.02 Å and all at 6.13 Å", "energy_meV_per_magnetic_atom": 6.9}, {"order": "spins opposed in 1/3 of the Rh2–Rh2 pairs at 6.02 Å and none at 6.13 Å (0.4 μB on only 1/3 of the Rh)", "energy_meV_per_magnetic_atom": 10.3}]}, "ground_state": {"method": "r²SCAN", "program": "dft", "energy_above_hull_meV_per_atom": 64}, "notes_on_the_results": {"notes": ["By their coarse meshes of k-points, the list's energies can be several meV off.", "The polarisation is averaged over about 0.1 eV, and is negative since it favours the minority spin.", "This is the lowest state found from 34 collinear starts. The list's distances and energies, per Rh, are from rougher runs with fewer k-points, on the structure relaxed from parallel spins. With the two compared states relaxed and with the full k-points, the best other state lies 6.0 meV per Rh higher. The list leaves out further states, from +13.0 up."]}}